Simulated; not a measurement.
{"formula": "TaNiAs2", "space_group": "P-3m1", "property": "Bader charges", "method": {"name": "r²SCAN, with Bader's analysis of the density", "program": "our DFT code", "known_error": "In our tests on over 100 crystals, our DFT code's and VASP's mean charges of an element differed by 0.01 e in the median, and by about 0.3 e at most, in perchlorates, where our DFT code's match a calculation with all the electrons."}, "notes": ["A Bader charge is not an oxidation state: in a salt it's usually smaller, and in an alloy it also counts how the atoms share the space.", "Our own script averages the atoms' charges, and gives any maximum of the density on a bond between two like atoms of a non-metal or metalloid to those atoms.", "Electrons between the atoms, as in an electride, count as an atom's unless the density has a maximum there.", "The values leave out spin–orbit coupling."], "values": {"mean_charges_e": {"Ta": 1.35, "Ni": 0.13, "As": -0.74}, "mean_basin_volumes_Å3": {"Ta": 14.5, "Ni": 10.9, "As": 18.9}}, "structure": {"cell": {"a": 3.526, "c": 5.875}, "sites": [["Ta", "1a", 0, 0, 0], ["Ni", "1b", 0, 0, 0.5], ["As", "2d", "1/3", "2/3", 0.2817]], "relaxed_in": "r²SCAN", "starting_structure": "a calculated one from the Alexandria database"}, "ground_state": {"method": "r²SCAN", "program": "our DFT code", "energy_above_hull_meV_per_atom": 25, "magnetic_order": "none"}, "run_times": {"this_property": ["Our DFT code, r²SCAN single point with Bader charges (4 atoms, 3,600 k-points): 51 s on 4 vCPUs (Intel Xeon)."]}}